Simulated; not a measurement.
{"formula": "TlPmSiS4", "space_group": "P2_1/m", "property": "Bader charges", "method": {"name": "r²SCAN+rVV10, with Bader's analysis of the density", "program": "our DFT code", "known_error": "In our tests on ten compounds of lanthanides with 4f in the core, our DFT code's charge on the lanthanide was 0.03 to 0.08 e higher than VASP's, and no other element's differed by more."}, "notes": ["A Bader charge is not an oxidation state: in a salt it's usually smaller, and in an alloy it also counts how the atoms share the space.", "Our own script averages the atoms' charges, and gives any maximum of the density on a bond between two like atoms of a non-metal or metalloid to those atoms.", "The values leave out spin–orbit coupling.", "The remaining notes are on the crystal's structure and ground state.", "Pm is calculated as trivalent, with its 4f electrons held in the core, so their moment and levels are left out. Its PAW file is pslibrary's, regenerated with an added f projector that was set by agreement with VASP.", "The gap in r²SCAN+rVV10 is usually too narrow, but the 4f levels that are left out, above all Pr's and Tb's, can really lie inside a wide gap, and make the real one narrower still.", "The ground state's values with spin–orbit coupling are our DFT code's without it, plus the changes that VASP finds in r²SCAN, since our DFT code can't add it with our PAW files that hold 4f electrons in the core."], "values": {"mean_charges_e": {"Tl": 0.7, "Pm": 1.98, "Si": 2.7, "S": -1.35}, "mean_basin_volumes_Å3": {"Tl": 30.2, "Pm": 18.3, "Si": 5.3, "S": 29.6}}, "structure": {"cell": {"a": 6.453, "b": 6.515, "c": 8.61, "beta": 108.02}, "sites": [["Tl", "2e", 0.2337, 0.25, 0.4327], ["Pm", "2e", 0.2668, 0.25, 0.9467], ["Si", "2e", 0.7126, 0.25, 0.8154], ["S", "2e", 0.9026, 0.25, 0.0665], ["S", "2e", 0.9053, 0.25, 0.659], ["S", "4f", 0.5038, 0.0037, 0.2229]], "relaxed_in": "r²SCAN+rVV10", "starting_structure": "a calculated one from the Alexandria database"}, "ground_state": {"method": "r²SCAN+rVV10", "program": "our DFT code", "energy_above_hull_meV_per_atom": 0, "magnetic_order_without_4f_moments": "none"}, "run_times": {"this_property": ["Our DFT code, r²SCAN+rVV10 single point with Bader charges (14 atoms, 120 k-points): 9 s on 16 vCPUs (AMD EPYC)."]}}